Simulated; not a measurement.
{"film": "amorphous InGaZnO₄", "defect": "one added Cl", "series": "Added Cl atoms in amorphous InGaZnO₄, from site to site", "method": "Plane-wave PAW DFT in our DFT code, at the one k-point (¼, ¼, ¼) and at the film's own fixed lattice. r²SCAN found the structures, with the middle of a smooth cutoff at 330 eV in the searches and then at 540 eV. HSE06, DD-PBE0 and HISS are single points at those structures, at 510 eV. DD-PBE0 has 1/ε∞ = 0.276 of exact exchange, by the film's calculated ε∞, and HISS is a double range-separated hybrid. An even number of electrons was relaxed without spin, and then tested for a lower magnetic state in r²SCAN, but not in the hybrids. \"HSE06, relaxed\" is no single point, but has each structure converged again in HSE06. At each charge DFT relaxed starting structures about the site. Where a first round of those gave a form of the wanted sort, with an even number of electrons, a learned potential proposed more. The lowest form of that sort was taken, which needn't be the lowest in the cell. Where hops were searched, it then settled, step by step, into any lower minimum that it reaches with its charge kept, either over less than 0.2 eV or, if that minimum is no hop away, by a way no higher than its lowest hop. The film wasn't annealed about it. Only the ion Cl⁻ was searched, between the film's atoms or in the place of an O that it pushes out. The first starts lay within about 3.5 Å of the chosen O, and were followed wherever they relaxed to. A formation energy has the Fermi level at the same method's conduction edge, counts Cl from ½Cl₂ at rest, and has Kumagai and Oba's correction for a charge's images. The edges are from a 2×2×2 mesh through Γ. Electrons that spread over more than a quarter of the atoms are the band's, and give no value. Atoms' charges and spins, lengths and harmonic wavenumbers are r²SCAN's, the last with all but the defect's own atoms held. A free energy adds the ideal gases, those atoms' modes and an O₂'s spin states, less the chosen O's three modes for each O of the film that those atoms include or replace, and no other change in the film's vibrations or edges. To see whether the glass itself had relaxed, each of r²SCAN's forms was undone and relaxed, which can miss a gain. A form one hop away wasn't, and may include one. It's the end of a hop that was recorded, and others may end lower. In, Ga and Zn count as bonded to O, F or N within 2.65, 2.35 and 2.5 Å, and to Cl within 0.35 more. Two anions are bonded within 2.1 Å, or 2.3 with Cl. A metal's count of O leaves out an added O₂. Its bond to O is broken or made if it passes that length by 0.15 Å on both sides. Coordinates are in Å from the middle of the defect's anions, or from the O that has most of a lone hole, as are a form's distances to the chosen site and to other forms. The film's change leaves out any atom that is added or taken out, with its bonds.", "film's_making": "The film is modelled by 8 cubic, periodic and stoichiometric cells of 168 atoms, with no surface and no hydrogen of their own. A learned potential cooled each from a melt, at 10 K/ps from 1,900 to 700 K, at no pressure. r²SCAN relaxed the cells to zero pressure, though a cube keeps a shear stress of about 1 GPa, and aged them: it put a vacancy (neutral, and +2) or a proton at each O, or a hydride beside each metal atom, relaxed, undid that and relaxed again, and kept any form that was over 0.04 eV lower with no O–O or metal–metal bond. A wider search can still find lower ones. A sputtered or ALD film isn't made so, and its structure may differ.", "known_errors": "At 30 sites of ten such defects in three compositions, r²SCAN's search was repeated with up to twice the starts and other random shakes. Of their 55 forms, 51 kept their energy within 0.05 eV. The other four differed by 0.3 to 0.5 eV (20 to 35% of r²SCAN's mean gap), two each way, so a search can miss a lower form. In cells four times as large, relaxed again in r²SCAN at the lower cutoff and with no new search, 55 formation energies moved by 0.13 eV, and 39 levels by 0.12 (root mean squares; both about 9% of that gap). Those of charged added O, of two holes and of two trapped electrons moved by up to 0.5. At the same structures, 16 r²SCAN levels differed in VASP by 0.04 eV, and 47 formation energies by 0.08 (root mean squares; 3 and 6% of that gap).", "lab_check": "No energy or level of this defect in an amorphous film was compared with a measurement, so those and their trends with composition are unchecked. In crystals, the enthalpies of making ZnCl₂, GaCl₃ and InCl₃ from their metals' oxides and Cl₂, with O₂ given off, were compared with measured ones, at 298 K and with r²SCAN's harmonic modes. HSE06's were 0.06 eV off for each Cl (a root mean square; 25% of these small enthalpies), within our bar of 0.2 eV, r²SCAN's 28%, DD-PBE0's 24% and HISS's 9%. HSE06's changes between metals were off by 12% of the measured changes, within our bar of 50%. None has dispersion, which would lower these open crystals, so errors may cancel there. HSE06's gap of amorphous InGaZnO₄ is 21% under measured ones, and DD-PBE0's and HISS's are 8 to 9% over.", "cell": {"atoms": "In24 Ga24 Zn24 O96", "side_Å": 12.84, "film's_density_g/cm³": 5.84}, "site": "cell 5, site 92, an O that was chosen at random, apart from its cell's others", "cell's_gap_eV": {"r²SCAN": 1.36, "HSE06": 2.48, "DD-PBE0": 3.43, "HISS": 3.39, "HSE06, relaxed": 2.52}, "calculated_static_permittivity_in_the_correction": 13.1, "charges": [{"charge": "−1", "starting_structures": "45", "it_is": "a chloride ion", "its_anions": [{"atom": "Cl", "its_metals_(and_how_many_O_each_has)": "In at 2.64 Å (5 O), Zn at 2.64 Å (4 O)", "Bader_charge_e": -0.68}], "from_the_chosen_site_Å": 3.24, "film's_change": {"furthest_move": "O by 2.90 Å", "move_over_0.5_Å": "4 O, 1 Ga, 2 In and 1 Zn", "bonds_broken": "4 In–O and 2 Zn–O", "bonds_made": "5 In–O and 1 Zn–O"}, "atoms_within_3.5_Å_xyz": "Cl 0.00 0.00 0.00; In -1.83 1.27 -1.41; Zn 2.08 -1.04 -1.26; Zn 2.49 1.27 0.78; Ga 0.17 1.83 2.36; O 1.12 2.69 0.94; Zn -2.71 -1.43 0.18; O -1.72 -2.13 -1.41; O -0.05 2.31 -2.10; O 0.31 -2.33 2.06; O 1.05 -0.38 -2.97; O -3.21 0.50 0.01; O 1.36 -2.90 -0.55; O 1.67 0.74 2.69; O -1.45 1.16 2.75; O 3.33 -0.28 0.04; O -1.81 2.97 0.06; Zn -0.67 -1.50 -3.08", "its_own_atoms'_wavenumbers_cm⁻¹": [206, 174, 143], "formation_energy_eV": {"r²SCAN": -1.65, "HSE06": -1.5, "DD-PBE0": -1.95, "HISS": -2.02, "HSE06, relaxed": -1.53}, "of_which_the_images'_correction_in_r²SCAN_eV": 0.11, "to_add_for_a_free_energy_eV": {"against": "1 bar of Cl₂"}}], "note_on_the_runs": "A run of rough relaxations has up to four, with the time of all and the steps of the longest.", "run_times": ["rough r²SCAN relaxations of a search, in our DFT code, 15 runs (168 to 169 atoms): 52 to 1,350 s each on 4 vCPUs (AMD EPYC, Intel Xeon).", "relaxations with a learned potential, and not DFT (169 atoms): 7 s on one shared H100.", "r²SCAN relaxation and single point, in our DFT code (169 atoms): 313 s on 8 vCPUs (Intel Xeon).", "single points in HSE06, DD-PBE0, HISS, with the search for lower states, in our DFT code (169 atoms): 48 s on one H100.", "HSE06 relaxation and single point, in our DFT code (169 atoms): 24 s on one H100.", "r²SCAN force constants by finite differences, in our DFT code, 2 runs (168 to 169 atoms): 182 to 475 s each on 8 vCPUs (AMD EPYC, Intel Xeon).", "the molecule Cl₂ in each method, with its modes, in our DFT code (2 atoms): 143 s on 8 vCPUs (AMD EPYC).", "r²SCAN relaxation and single point, in our DFT code (168 atoms): 12 s on one H200.", "single points in HSE06, DD-PBE0, HISS, with the search for lower states, in our DFT code (168 atoms): 46 s on one H200.", "HSE06 relaxation and single point, in our DFT code (168 atoms): 19 s on one H200.", "single points in r²SCAN, HSE06, DD-PBE0, HISS, with the search for lower states, in our DFT code (168 atoms): 130 s on one H100.", "single points in HSE06, with the search for lower states, in our DFT code (168 atoms): 35 s on one H200."]}